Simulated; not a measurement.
{"formula": "Ba5Nb2O9(O2)", "space_group": "C2/c", "property": "elastic stiffness", "method": {"name": "r²SCAN, from the stresses under strains of about 1% with the atoms relaxed, at 0 K", "program": "dft", "known_error": "In our tests of r²SCAN on semiconductors and insulators without moments, the bulk modulus was typically 6% from the measured one (167 crystals), and the shear modulus 4%, mostly too high (57)."}, "notes": ["The constants are the independent ones, in Voigt's notation, with x along a and y in the plane of a and b.", "The first three moduli are a polycrystal's, as Hill's means of Reuss's and Voigt's bounds, and they give the sound speeds and the Debye temperature. The hydrostatic bulk modulus is a single crystal's, in the limit of zero pressure. The minimum conductivity is Cahill's estimate of what vibrations alone would carry in the same solid fully disordered, at high temperature, and isn't the crystal's.", "An elastically stable crystal can still have unstable vibrations.", "The remaining notes are on the crystal's structure and ground state.", "In a wide-gap oxide of Ti, V, Nb, Ta, Mo or W, the gap in r²SCAN is typically 0 to 15% below the measured edge of absorption, by our tests."], "structure": {"cell": {"a": 6.077, "b": 10.46, "c": 18.371, "beta": 91.43}, "sites": [["Ba", "4e", 0, 0.163, 0.25], ["Ba", "8f", 0.0027, 0.4992, 0.3608], ["Ba", "8f", 0.0112, 0.1641, 0.4774], ["Nb", "8f", 0.0063, 0.1672, 0.6699], ["O", "4e", 0, 0.6853, 0.25], ["O", "8f", 0.027, 0.0064, 0.6235], ["O", "8f", 0.1056, 0.4635, 0.5009], ["O", "8f", 0.208, 0.2436, 0.8928], ["O", "8f", 0.2201, 0.0964, 0.7572], ["O", "8f", 0.2413, 0.2563, 0.3722]], "relaxed_in": "r²SCAN", "starting_structure": "a calculated one from the Alexandria database"}, "values": {"bulk_modulus_GPa": 83.0, "shear_modulus_GPa": 38.5, "young_modulus_GPa": 100, "poisson_ratio": 0.3, "elastically_stable": true, "elastic_constants_GPa": {"C11": 121, "C12": 57.3, "C13": 55.1, "C22": 118, "C23": 54.8, "C33": 198, "C44": 35.8, "C55": 39.6, "C66": 34.8, "C15": 14.4, "C25": 6.2, "C35": -0.9, "C46": 4.0}, "density_g_per_cm3": 5.97, "hydrostatic_bulk_modulus_GPa": 80.3, "bulk_modulus_bounds_GPa": [80.3, 85.7], "shear_modulus_bounds_GPa": [37.1, 40.0], "universal_anisotropy_index": 0.46, "bulk_over_shear_modulus": 2.15, "young_moduli_along_x_y_z_GPa": [84.6, 86.1, 162], "linear_compressibilities_along_x_y_z_per_TPa": [5.18, 5.08, 2.19], "longitudinal_sound_speed_km_per_s": 4.75, "transverse_sound_speed_km_per_s": 2.54, "mean_sound_speed_km_per_s": 2.84, "debye_temperature_K": 334, "minimum_lattice_thermal_conductivity_W_per_m_K": 0.85}, "ground_state": {"method": "r²SCAN", "program": "dft", "energy_above_hull_meV_per_atom": 0, "magnetic_order": "none"}, "run_times": {"this_property": ["r²SCAN relaxation in a fixed cell for the elastic constants, 7 runs (36 atoms, 30 k-points): from 69 s (6 steps) to 16 min (9 steps) on 4 vCPUs, summing to 31 min.", "r²SCAN relaxation in a fixed cell for the elastic constants (36 atoms, 30 k-points, 6 steps): 34 s on 16 vCPUs (AMD EPYC).", "r²SCAN relaxation in a fixed cell for the elastic constants (36 atoms, 30 k-points, 4 steps): 3 s on one H100 GPU.", "Together these used 2.2 vCPU-hours and 3 s of an H100."]}}